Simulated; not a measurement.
{"formula": "C2H4AgN3S2", "space_group": "P2_1/c", "property": "electric field gradients and quadrupole couplings", "method": {"name": "r²SCAN+rVV10", "program": "dft", "known_error": "In our tests on 74 crystals, 83 quadrupole couplings of various elements lay typically 10% from the measured ones, and within 25% four times in five, though small ones can be far off."}, "notes": ["The gradients are for atoms at rest. Vzz is the tensor's principal value of largest size. A coupling is the size of eQVzz/h, for the isotope's tabulated quadrupole moment Q (Stone, IAEA, INDC(NDS)-0833, 2021). A site's number counts its element's sites in the structure's order.", "Our tests had no ²H, and no ¹⁴N in a molecule. Where water or a CH₃, NH₃ or NH₄ group turns, a measured coupling is an average, and can be far smaller.", "The remaining notes are on the crystal's structure and ground state.", "r²SCAN+rVV10 puts Cu's and Ag's filled d levels too high, so such a compound's gap is typically 0.6 to 1.1 eV too narrow, and can close."], "structure": {"cell": {"a": 4.264, "b": 16.613, "c": 9.066, "beta": 110.54}, "sites": [["Ag", "4e", 0.2259, 0.0691, 0.0201], ["C", "4e", 0.1044, 0.6676, 0.2187], ["C", "4e", 0.4257, 0.605, 0.7961], ["N", "4e", 0.1253, 0.2237, 0.339], ["N", "4e", 0.1999, 0.6231, 0.1203], ["N", "4e", 0.3962, 0.161, 0.6716], ["H", "4e", 0.079, 0.6288, 0.0026], ["H", "4e", 0.2041, 0.2411, 0.7669], ["H", "4e", 0.2457, 0.2282, 0.4571], ["H", "4e", 0.3664, 0.5779, 0.1615], ["S", "4e", 0.177, 0.526, 0.7575], ["S", "4e", 0.2705, 0.6543, 0.421]], "relaxed_in": "r²SCAN+rVV10", "starting_structure": "a measured one from the Crystallography Open Database"}, "values": {"sites": {"Ag": {"Vzz_1e21_V_per_m2": -9.77, "asymmetry": 0.3}, "C1": {"Vzz_1e21_V_per_m2": 2.96, "asymmetry": 0.14}, "C2": {"Vzz_1e21_V_per_m2": -3.11, "asymmetry": 0.08}, "N1": {"Vzz_1e21_V_per_m2": -6.61, "asymmetry": 0.45, "Vzz_axis": "at 87° to the line to its nearest atom, an H", "isotope": "14N", "quadrupole_coupling_size_MHz": 3.27, "highest_NQR_line_MHz": 2.82}, "N2": {"Vzz_1e21_V_per_m2": -7.62, "asymmetry": 0.3, "Vzz_axis": "at 87° to the line to its nearest atom, an H", "isotope": "14N", "quadrupole_coupling_size_MHz": 3.77, "highest_NQR_line_MHz": 3.11}, "N3": {"Vzz_1e21_V_per_m2": -5.02, "asymmetry": 0.11, "Vzz_axis": "towards a neighbouring C", "isotope": "14N", "quadrupole_coupling_size_MHz": 2.48, "highest_NQR_line_MHz": 1.93}, "H1": {"Vzz_1e21_V_per_m2": 3.42, "asymmetry": 0.18, "isotope": "2H", "quadrupole_coupling_size_MHz": 0.236, "highest_NQR_line_MHz": 0.188}, "H2": {"Vzz_1e21_V_per_m2": 3.14, "asymmetry": 0.18, "isotope": "2H", "quadrupole_coupling_size_MHz": 0.217, "highest_NQR_line_MHz": 0.173}, "H3": {"Vzz_1e21_V_per_m2": 3.36, "asymmetry": 0.17, "isotope": "2H", "quadrupole_coupling_size_MHz": 0.232, "highest_NQR_line_MHz": 0.184}, "H4": {"Vzz_1e21_V_per_m2": 3.5, "asymmetry": 0.17, "isotope": "2H", "quadrupole_coupling_size_MHz": 0.242, "highest_NQR_line_MHz": 0.192}, "S1": {"Vzz_1e21_V_per_m2": 20.5, "asymmetry": 0.23, "isotope": "33S", "quadrupole_coupling_size_MHz": 34.5, "highest_NQR_line_MHz": 17.4}, "S2": {"Vzz_1e21_V_per_m2": 20.0, "asymmetry": 0.27, "isotope": "33S", "quadrupole_coupling_size_MHz": 33.5, "highest_NQR_line_MHz": 17.0}}}, "ground_state": {"method": "r²SCAN+rVV10", "program": "dft", "energy_above_hull_meV_per_atom": 89, "magnetic_order": "none"}, "notes_on_the_results": {"notes": ["By Löwdin's projections, N1's p orbital along the axis of Vzz holds 1.61 electrons, and the two across it 1.29 each on average; N2's p orbital along the axis of Vzz holds 1.64 electrons, and the two across it 1.28 each on average; N3's p orbital along the axis of Vzz holds 1.45 electrons, and the two across it 1.20 each on average. These counts move charge from anions to cations, so they compare only between sites with like neighbours, and to about 0.03 electron. In our tests such counts followed large changes of a gradient, but not always those of about 10%."]}, "run_times": {"this_property": ["r²SCAN+rVV10 single point with electric field gradients (48 atoms, 72 k-points): 21 s on 16 vCPUs (AMD EPYC).", "r²SCAN+rVV10 single point (48 atoms, 72 k-points): 30 s on 16 vCPUs (AMD EPYC).", "Together these used 14 vCPU-minutes."]}}